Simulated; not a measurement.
{"material": "amorphous La₇₅Mg₂₅ oxide", "nominal_atomic_percent": {"La": 31.58, "Mg": 10.53, "O": 57.89}, "how_its_cells_were_made": "The learned potential PET-MAD-S 1.6 cooled 6 melts of about 101 atoms (starting temperature 3700 to 3900 K) at 81 to 87 K/ps, with its pressure corrected to DFT's, to 45% of their starting temperature, and then to 300 K in a few ps. VASP, in r²SCAN+rVV10 without spin, then relaxed each glass's atoms and volume at 0 K. Springs kept the hot anions from pairing. So fast a quench leaves more disorder than a real glass has, and the composition may really crystallise or unmix.", "cell": "Number 6 of 6. One cell's values scatter about the glass's.", "atoms_in_the_cell": {"La": 32, "Mg": 11, "O": 59}, "structure": {"method": "A learned potential's quench, last relaxed in r²SCAN+rVV10 by our DFT code.", "cubic_cell_side_angstrom": 11.843, "positions_angstrom": {"La": [[3.68, 1.73, 4.01], [6.02, 8.43, 10.22], [2.02, 7.63, 10.66], [1.05, 10.46, 8.81], [5.28, 2.17, 0.07], [8.24, 8.01, 1.74], [5.97, 1.74, 7.92], [9.48, 10.92, 7.8], [2.35, 5.76, 4.67], [6.7, 10.99, 5.32], [9.46, 11.32, 2.41], [5.99, 7.51, 4.47], [1.93, 11.46, 1.28], [9.51, 2.33, 6.19], [11.79, 7.23, 7.08], [2.21, 4.02, 1.02], [3.68, 7.32, 1.51], [8.09, 5.32, 8.67], [0.15, 11.48, 5.35], [7.98, 11.5, 10.76], [7.61, 2.59, 2.91], [2.91, 9.72, 4.6], [8.31, 3.08, 11.37], [0.14, 8.26, 2.6], [9.87, 8.34, 10.35], [3.81, 8.06, 7.42], [10.71, 5.37, 0.95], [11.26, 3.12, 9.7], [5.86, 11.24, 1.85], [1.42, 2.93, 6.72], [11.44, 2.38, 2.48], [4.41, 4.91, 9.38]], "Mg": [[5.54, 4.87, 2.6], [11.0, 5.28, 4.41], [11.17, 0.2, 11.12], [7.85, 8.15, 7.4], [9.44, 8.31, 4.92], [8.28, 5.41, 4.3], [6.41, 5.78, 0.1], [4.16, 11.12, 10.31], [3.41, 0.12, 6.96], [5.18, 4.53, 5.82], [2.59, 1.68, 10.09]], "O": [[8.62, 10.07, 0.59], [9.83, 9.25, 3.24], [10.67, 7.73, 0.63], [6.23, 7.26, 8.22], [2.09, 0.9, 5.63], [9.29, 6.18, 2.78], [1.65, 2.99, 8.9], [9.81, 1.46, 10.49], [5.8, 10.54, 11.3], [2.83, 6.42, 8.81], [3.47, 9.37, 9.6], [9.51, 3.95, 4.61], [4.65, 6.61, 11.22], [6.01, 6.72, 2.06], [4.99, 0.66, 5.97], [6.49, 4.5, 4.26], [7.69, 7.24, 11.35], [9.44, 7.23, 8.22], [5.33, 1.88, 2.43], [7.89, 9.59, 9.09], [0.32, 4.71, 2.91], [0.29, 8.25, 9.33], [6.57, 4.04, 1.17], [1.97, 7.65, 6.13], [5.91, 4.01, 7.56], [5.06, 9.25, 5.66], [6.67, 1.53, 10.08], [3.65, 0.53, 11.74], [2.45, 10.31, 6.89], [7.55, 1.02, 0.87], [1.94, 1.94, 2.39], [3.64, 5.12, 2.6], [8.0, 6.99, 5.45], [3.84, 0.66, 8.8], [2.16, 9.16, 0.75], [7.87, 0.69, 6.95], [8.45, 9.6, 6.15], [6.62, 9.46, 3.12], [2.51, 7.78, 3.4], [1.13, 0.33, 10.42], [4.45, 6.33, 5.67], [1.63, 6.23, 0.65], [11.36, 0.24, 1.22], [9.48, 3.62, 8.06], [10.49, 1.0, 4.19], [3.39, 3.63, 5.54], [9.44, 3.23, 1.58], [0.9, 10.31, 3.41], [0.17, 3.44, 0.12], [11.13, 7.26, 4.81], [11.35, 9.88, 6.96], [11.31, 1.18, 7.12], [9.75, 4.83, 10.64], [3.8, 11.24, 3.02], [3.55, 3.35, 10.94], [6.61, 4.59, 10.34], [7.54, 0.36, 3.58], [0.41, 4.91, 6.0], [10.52, 10.6, 9.93]]}}, "density": {"method": "The volume that VASP's r²SCAN+rVV10 gave after the learned potential's quench.", "known_error": "It was 4% from the measured density (root mean square) in 45 oxide glasses and dense films.", "g_per_cm3": 5.65}, "thermal_conductivity": {"method": "Calculated by the harmonic theory of Allen and Feldman, in r²SCAN+rVV10 without spin, by our plane-wave PAW DFT code. That relaxed the cell's atoms again at its volume, to 0.003 eV/Å, and found its force constants by perturbation theory, at 500 eV and Γ. They were interpolated to 4×4×4 wavevectors, with the long-ranged forces of the Born charges. A mode's diffusivity sums its couplings to the others by the heat flux, and we gave that sum's delta function a Gaussian's standard deviation of 0.86 meV, which is four spacings of the lower half of the modes. The modes have Bose–Einstein statistics, and the structure is frozen at every temperature. Anharmonicity, the long free paths of sound waves, any electrons' heat and a film's interfaces are left out.", "known_error": "It usually reads low, and it failed its check on films. For about 55 bulk oxide glasses at room temperature, it gave a median 0.8 of the measured value, and 0.65 to 1.1 for eight in ten. About a quarter of those were measured as diffusivities, which we multiplied by our own heat capacities. For 19 oxide and nitride films the median was 0.8 too, but that range was 0.5 to 1.6, and it predicted the changes between one laboratory's films no better than assuming none. In–Zn and In–Ga–Zn oxides read 0.45 to 0.75, and no oxide of Hf or Zr could be checked. Other temperatures are nearly unchecked, and the cold values can be much lower still, as Si₃N₄'s was at 100 K.", "cautions": ["Some of these results are doubtful; see the notes after them."], "at_300_k_w_per_m_k": 0.764, "along_x_y_and_z_at_300_k_w_per_m_k": [0.782, 0.733, 0.777], "by_temperature_w_per_m_k": {"100 K": 0.435, "150 K": 0.573, "200 K": 0.665, "250 K": 0.724, "300 K": 0.764, "400 K": 0.81, "500 K": 0.835, "600 K": 0.849}, "notes_on_the_results": {"cautions": ["In this cell, some interpolated modes away from Γ are imaginary, and are left out."]}}, "dielectric_response": {"method": "Perturbation theory in r²SCAN+rVV10 by our DFT code, on a shifted 2×2×2 mesh, with the ions' part from the harmonic modes at Γ. One soft mode can dominate that part in a cell.", "known_error": "These weren't themselves checked against measurements. In 356 oxide cells both constants were a median 2% above those of a method in VASP, whose static constant erred by about 25% against measured oxides. That one was 1.6 to 1.8 times too high for five of nine films with much La or Zr, and only 0.4 to 0.6 of the four highest measured constants, those of Nb₂O₅, SrTa₂O₆, LaLuO₃ and a bismuth borate.", "electronic_dielectric_constant": 4.06, "static_dielectric_constant": 29.2, "mean_born_charges_e": {"La": 3.99, "Mg": 1.97, "O": -2.53}}, "run_times": ["r²SCAN+rVV10 relaxation, perturbation theory with a field and Allen–Feldman sums in our DFT code (102 atoms): 751 s on 16 vCPUs (AMD EPYC)."]}